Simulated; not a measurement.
{"formula": "BiSbSe3", "space_group": "Pnma", "property": "electronic permittivity and Born charges", "method": {"name": "HSE06 perturbation theory, with the ions held, on the structure from r²SCAN+rVV10", "program": "dft", "known_error": "In our tests of HSE06 on 19 crystals without moments, the electronic permittivity was typically 2% from the measured one, and at worst 35% too low."}, "notes": ["Those differ slightly, which adds to the error of any difference between the runs, and can by itself fail a check.", "The structure's stability wasn't tested in HSE06.", "The remaining notes are on the crystal's structure and ground state.", "The ground state's band edges weren't searched for again with spin–orbit coupling, so its gap with that may be too wide. The ground state's two gaps alone don't show whether spin–orbit coupling has inverted the bands.", "Without spin–orbit coupling, the gap in r²SCAN+rVV10 of a compound of Pb, Bi or Po can be far wider than the real one, as it is in PbTe and Bi₂Te₃.", "With spin–orbit coupling a gap in r²SCAN+rVV10 is usually too narrow, unless the bands are inverted, so it needn't be nearer the real one than the gap without."], "caution": "Some of these results are doubtful; see the notes after them.", "structure": {"cell": {"a": 11.902, "b": 4.065, "c": 11.578}, "sites": [["Bi", "4c", 0.0098, 0.25, 0.1671], ["Sb", "4c", 0.3517, 0.25, 0.9546], ["Se", "4c", 0.0543, 0.25, 0.6293], ["Se", "4c", 0.2105, 0.25, 0.3049], ["Se", "4c", 0.3728, 0.25, 0.5556]], "relaxed_in": "r²SCAN+rVV10", "starting_structure": "a calculated one from the Materials Project"}, "values": {"electronic_permittivity": null, "refractive_index": null, "principal_refractive_indices": null, "birefringence": null, "reflectance_below_the_gap": null, "electronic_polarisability_Å3_per_formula_unit": null, "electronic_permittivity_tensor": null, "born_charges_e": null}, "ground_state": {"method": "r²SCAN+rVV10", "program": "dft", "energy_above_hull_meV_per_atom": 5, "magnetic_order": "none"}, "notes_on_the_results": {"notes": ["The numbers that follow are only as calculated, and are too unsure to count as results. The response to a field didn't converge with the k-points of our usual mesh, and no finer one was run.", "Electronic permittivity ε∞, with the ions held: 9.44 along a, 15.08 along b and 15.44 along c, with a mean of 13.32. Well below the gap and above the vibrations, the mean gives a refractive index of 3.649, and the birefringence is 0.857. Light that passes straight through the layers has indices of 3.884 and 3.929, which differ by 0.045.", "Born charges in e, as means over directions: Bi +5.49 (principal values +3.01, +5.38 and +8.09), Sb +4.52 (principal values +2.32, +4.31 and +6.92), Se1 −3.37 (principal values −4.61, −3.94 and −1.54), Se2 −3.22 (principal values −4.23, −3.69 and −1.75), Se3 −3.42 (principal values −4.44, −4.13 and −1.69).", "Where the gap without exact exchange is narrow or closed, as it is here, HSE06's electronic permittivity can be far off.", "Spin–orbit coupling may invert the bands, and these values, which leave it out, could then be far off."]}, "run_times": {"this_property": ["HSE06 single point (20 atoms, 20 k-points): 30 s on 16 vCPUs (AMD EPYC).", "HSE06 DFPT permittivity and Born charges with their ground state (20 atoms, 20 k-points): 63 min on 32 vCPUs (Intel Xeon).", "r²SCAN DFPT permittivity and Born charges with their ground state (20 atoms, 20 k-points): 3.8 min on 16 vCPUs (AMD EPYC).", "r²SCAN DFPT permittivity and Born charges with their ground state (20 atoms, 40 k-points, further k-points of its own for the field's response): 8 s on one H100 GPU.", "Together these used 35 vCPU-hours and 8 s of an H100."]}}